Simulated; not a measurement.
{"formula": "K4Nb2S11", "space_group": "Pca2_1", "property": "each d shell's own U and V, and the gap and moments with them", "method": {"name": "linear response for U and V in r²SCAN, starting from the crystal as relaxed in r²SCAN+rVV10", "program": "dft", "settings": {"element": "Nb"}, "run_in": "r²SCAN+U+V", "as_run": ["The DFT code calculated U and V by linear response in r²SCAN, without spin and with no atom moved, and repeated that until they were self-consistent."], "by_quantity": ["band gap: r²SCAN with its own U and V"], "in_general": "U, the repulsion within a d shell, and V, that with the ligands' p shells, come from their occupations' response to shifted levels, self-consistently in r²SCAN, on the ground state's structure and magnetic order. A U belongs to its functional and orbitals, here the 2+ ions'. Gaps missed measured ones by 0.4 eV on average in chlorides, bromides and chalcogenides, and 1 in oxides. MnF₂'s is over 3 eV too narrow. The DFT code calculates the states, their responses and each U and V. Our own scripts take means, gaps and orbitals' shares from its outputs, and the middle of any V that it gives only as a range.", "caveats": ["U and V are calculated, but the orbitals on which they act were chosen here partly for giving gaps nearer to some measured ones, perhaps including this crystal's."]}, "notes": ["The DFT code calculated U and V by linear response in r²SCAN, without spin and with no atom moved, and repeated that until they were self-consistent."], "structure": {"cell": {"a": 13.093, "b": 7.417, "c": 17.83}, "sites": [["K", "4a", 0.038, 0.2102, 0], ["K", "4a", 0.0853, 0.1824, 0.2973], ["K", "4a", 0.2121, 0.8024, 0.1504], ["K", "4a", 0.226, 0.6494, 0.8983], ["Nb", "4a", 0.0635, 0.259, 0.7453], ["Nb", "4a", 0.1211, 0.2046, 0.5562], ["S", "4a", 0.0192, 0.4737, 0.6432], ["S", "4a", 0.0221, 0.0237, 0.6498], ["S", "4a", 0.0478, 0.7609, 1.0016], ["S", "4a", 0.0608, 0.4025, 0.4502], ["S", "4a", 0.0836, 0.7463, 0.309], ["S", "4a", 0.1023, 0.5817, 0.7313], ["S", "4a", 0.1636, 0.0113, 0.8003], ["S", "4a", 0.184, 0.2559, 0.8538], ["S", "4a", 0.1904, 0.9745, 0.493], ["S", "4a", 0.2355, 0.415, 0.0725], ["S", "4a", 0.2473, 0.2347, 0.6604]], "relaxed_in": "r²SCAN+rVV10", "starting_structure": "a measured one from the Crystallography Open Database"}, "values": {"mean_U_by_linear_response_in_r²SCAN_in_eV": 3.07, "mean_V_to_the_ligands_by_linear_response_in_r²SCAN_in_eV": 0.17, "band_gap_by_r²SCAN+U+V_in_eV": 1.98, "band_gap_by_r²SCAN+U_with_its_own_U_and_no_V_in_eV": 1.91, "largest_moment_of_an_atom_by_r²SCAN+U+V_in_μB": 0}, "notes_on_the_results": {"notes": ["U: Nb1 3.06 and Nb2 3.07 eV. V: Nb–S 0.50 eV at 2.23 Å and 0.00 eV at 2.86 Å, with −0.02 to 0.25 eV at lengths between.", "Raising the d levels of one Nb atom drives electrons out of its shell at 0.659 per eV with the potential held, and at 0.206 once the other electrons have responded. U is roughly the difference of those two rates' reciprocals.", "Occupations of the natural d orbitals, out of 1: Nb1, 3.37 electrons, 0.40, 0.38 × 2, 0.27, 0.25 of each spin; Nb2, 3.37 electrons, 0.40, 0.38 × 2, 0.27, 0.25 of each spin.", "Band gap: U and V give 1.98 eV, the same U alone gives 1.91 eV, and plain r²SCAN gives 1.64 eV.", "Within 0.3 eV of the k-mesh's band edges, the valence band is 95% S p, and the conduction band 45% Nb d, 40% S p and 15% other orbitals. Here d is counted on the 2+ ions' orbitals, and the other orbitals are all the rest, such as s bands and the other cations' empty shells."]}, "run_times": {"this_calculation": ["r²SCAN+U+V self-consistent Hubbard parameters by DFPT with ground states and bands (68 atoms, 2 k-points, 2-point q-mesh): 59 min on 60 vCPUs (AMD EPYC)."]}}